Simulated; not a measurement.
{"formula": "Na2BeB2O5", "space_group": "C2/c", "property": "point defect", "of": {"defect": "Na vacancy"}, "method": {"name": "DD-RSH-CAM supercell at one k-point, with the atoms held where r²SCAN left them after a search in PBEsol, and corrected for its size", "program": "VASP 6.6.1, with our DFT code for the band gap and the permittivities, and pydefect 0.10.1 for the correction"}, "notes": ["Charges from +1 to −1 were calculated, in a supercell of 80 atoms whose images lie 9.7 Å apart. There, at one mean-value k-point, away from Γ, VASP relaxed six defect structures with PBEsol, and then, with r²SCAN, the best at each charge that the defect held. A relaxation stops, often at its first step in the second functional, once it is predicted to gain under 4 meV more in the first or 8 meV in the second, and that gain is counted. One that runs out of steps may have up to 50 meV left. The size correction (after Kumagai and Oba) uses a static permittivity of 4.6 to 6.1 by axis.", "In our tests on nine oxides of Zn, Cd or main-group metals, DD-RSH-CAM's gap was always wider than the measured one, by 0.7 eV on average. So this gap may be too wide, and levels may lie nearer one edge or both than is given.", "The remaining notes are on the crystal's structure and ground state.", "The gap in r²SCAN is typically 20 to 30% too narrow, by our tests."], "caution": "Some of these results are doubtful; see the notes after them.", "values": {"host_band_gap_eV": 9.64, "stable_charges": [0, -1], "further_charges_may_be_stable": true, "transition_levels": [{"charges": "0/-1", "above_valence_band_eV": 2.89, "below_conduction_band_eV": 6.75}]}, "structure": {"cell": {"a": 5.782, "b": 8.143, "c": 8.868, "beta": 100.28}, "sites": [["Na", "8f", 0.0148, 0.1948, 0.0749], ["Be", "4e", 0, 0.7904, 0.25], ["B", "8f", 0.1652, 0.4928, 0.6768], ["O", "4e", 0, 0.4267, 0.25], ["O", "8f", 0.1559, 0.3277, 0.6588], ["O", "8f", 0.1697, 0.0888, 0.8722]], "relaxed_in": "r²SCAN", "starting_structure": "a measured one from the Crystallography Open Database"}, "ground_state": {"method": "r²SCAN", "program": "our DFT code", "energy_above_hull_meV_per_atom": 0, "magnetic_order": "none"}, "notes_on_the_results": {"notes": ["VASP then ran DD-RSH-CAM on three of the defect's structures and on the perfect cell, with the atoms held. Those are the states that were stable in r²SCAN or might become so, and the hybrid hasn't tested any other charge. The valence-band top is the perfect cell's highest level, moved by r²SCAN's step from its k-point to the true top, and the gap of 9.6 eV is DD-RSH-CAM's by our DFT code. DD-RSH-CAM's share of exact exchange falls from 100% at short range to 42% at long range, which is the inverse of the crystal's electronic permittivity, and is half way between at 0.3 Å.", "As the Fermi level rises through the gap, the defect's charge goes from 0 to −1. (0/−1) lies 2.89 eV above the valence-band top and 6.75 eV below the conduction-band bottom. No positive state was found to be stable in the gap (but no starting structure put a second hole into the first one's distortion).", "Counting from the valence-band top, the study from r²SCAN's energies, in HSE06's gap of 6.8 eV, has (0/−1) at 2.07 eV. That puts (0/−1) 4.69 eV below HSE06's conduction-band bottom. That study's energy at a charge of 0 isn't plain r²SCAN's, whose self-interaction tends to spread a carrier. The trapped hole's energy is taken from its orbital, as calculated in the same structure without that carrier.", "At a charge of −1, its 7 nearest O (at first 2.31 to 2.76 Å away) move about 0.1 Å outwards, and its 2 nearest B (at first 2.80 Å away) move about 0.05 Å outwards. At a charge of 0, with one unpaired electron and 75% of the atoms' spin on one O, its 7 nearest O (at first 2.31 to 2.76 Å away) move about 0.1 Å outwards, and its 2 nearest B (at first 2.80 Å away) move about 0.1 Å outwards.", "At a charge of 0, DD-RSH-CAM leaves a force of 1.5 eV/Å, net of any in the perfect cell, on an atom, so that state might gain up to some tenths of an eV by relaxing. With self-interaction taken out, the study in r²SCAN traps a hole 2.07 eV from the valence-band top, at a charge of 0. Methods can differ by half an eV or more on such a carrier, even on one structure."], "on_the_method": {"known_error": "This sort of defect wasn't checked systematically, but donors' levels deeper than 0.1 eV were 0.4 eV from measured ones on average, and anion vacancies' 0.2 eV."}}, "run_times": {"this_property": ["Our DFT code, r²SCAN DFPT permittivity and Born charges with their ground state (20 atoms, 42 k-points, further k-points of its own for the field's response): 11 s on 16 vCPUs (AMD EPYC).", "Our DFT code, RPA@r²SCAN dielectric matrix at one q-point with its ground state (20 atoms, 3 k-points, 857 empty bands, 150 eV screening cutoff): 12 s on 16 vCPUs (Intel Xeon).", "Our DFT code, DD-RSH-CAM single point (20 atoms, 30 k-points): 29 s on 16 vCPUs (Intel Xeon).", "Our DFT code, DD-RSH-CAM's screened stand-in single point with band energies (20 atoms, 30 k-points, bands at 2 k-points): 47 s on 16 vCPUs (Intel Xeon).", "Our DFT code, r²SCAN single point (20 atoms, 42 k-points): 16 s on 4 vCPUs (Intel Xeon).", "Our DFT code, HSE06 single point with band energies (20 atoms, 30 k-points, bands at 2 k-points): 78 s on 16 vCPUs (Intel Xeon).", "Our DFT code, r²SCAN single point with band energies (20 atoms, 108 k-points, bands at 4 k-points): 22 s on 4 vCPUs (Intel Xeon).", "Our DFT code, r²SCAN DFPT Γ-point phonons, permittivity and Born charges with their ground state (20 atoms, 42 k-points, further k-points of its own for the field's response): 41 s on 16 vCPUs (Intel Xeon).", "pydefect, finite-size charge corrections, 17 runs: 1 to 3 s each on 4 vCPUs (AMD EPYC), summing to 34 s.", "Its runs, timed or not, include those on the perfect crystal, and the semilocal search for the defect's structures."]}}